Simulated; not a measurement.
{"formula": "C19H30I2N5Rh", "space_group": "P1", "property": "refractive index and optical absorption", "method": {"name": "r²SCAN+rVV10 by independent particles, moved to HSE06's gap, without excitons, local fields, phonons or spin–orbit coupling", "program": "dft", "known_error": "In our tests on three crystals of molecules or rare-gas atoms the refractive index was 6 to 9% too high, partly because their relaxed cells are denser than the measured ones."}, "notes": ["If p, d or f levels of I form a band edge, spin–orbit coupling mixes them, which can brighten a weak or forbidden transition, though not one that parity forbids, and can shrink the spread between polarisations.", "If this gap lies between the filled and the empty d levels of Rh, excitations within that shell can absorb light far below it.", "The onsets rest on HSE06's gap, which is too narrow in such crystals, and leave out excitons, which lower a real edge and so take back much of that error, or reverse it. In our two tests, that gap lay 0.3 and 0.4 eV above the measured edge of absorption.", "Coordinates of k are in the reciprocal axes of the conventional cell.", "The remaining notes are on the crystal's structure and ground state.", "In a crystal of molecules, the gap in r²SCAN+rVV10 was typically 35 to 45% narrower than by G₀W₀ in our tests.", "With spin–orbit coupling a gap in r²SCAN+rVV10 is usually too narrow, so it needn't be nearer the real one than the gap without."], "caution": "Some of these results are doubtful; see the notes after them.", "structure": {"cell": {"a": 7.579, "b": 8.305, "c": 10.546, "alpha": 68.13, "beta": 72.88, "gamma": 67.1}, "sites": [["N", "1a", 0, 0, 0], ["N", "1a", 0.0235, 0.3581, 0.572], ["N", "1a", 0.3467, 0.2323, 0.8069], ["N", "1a", 0.747, 0.2341, 0.0134], ["N", "1a", 0.7888, 0.5529, 0.6629], ["H", "1a", 0.1351, 0.8313, 0.2603], ["H", "1a", 0.1565, 0.1282, 0.504], ["H", "1a", 0.1902, 0.7516, 0.9773], ["H", "1a", 0.2221, 0.1136, 0.6557], ["H", "1a", 0.2557, 0.9435, 0.8607], ["H", "1a", 0.2619, 0.6263, 0.217], ["H", "1a", 0.3265, 0.9961, 0.0587], ["H", "1a", 0.347, 0.3419, 0.3624], ["H", "1a", 0.3884, 0.6424, 0.407], ["H", "1a", 0.4453, 0.8404, 0.2945], ["H", "1a", 0.4039, 0.3375, 0.5145], ["H", "1a", 0.4785, 0.7912, 0.0211], ["H", "1a", 0.5034, 0.4591, 0.9637], ["H", "1a", 0.518, 0.0098, 0.4057], ["H", "1a", 0.5719, 0.629, 0.2575], ["H", "1a", 0.5348, 0.6934, 0.7709], ["H", "1a", 0.5371, 0.096, 0.1356], ["H", "1a", 0.5594, 0.9936, 0.5651], ["H", "1a", 0.6006, 0.4463, 0.1013], ["H", "1a", 0.6127, 0.6751, 0.5036], ["H", "1a", 0.7334, 0.7825, 0.7197], ["H", "1a", 0.7355, 0.2043, 0.2792], ["H", "1a", 0.7718, 0.082, 0.6501], ["H", "1a", 0.773, 0.6347, 0.9476], ["H", "1a", 0.7661, 0.2056, 0.4368], ["H", "1a", 0.7731, 0.9651, 0.8287], ["H", "1a", 0.7872, 0.1902, 0.7615], ["H", "1a", 0.861, -0.0004, 0.3913], ["H", "1a", 0.8666, 0.7903, 0.1189], ["H", "1a", 0.9183, 0.4257, 0.3837], ["Rh", "1a", 0.0528, 0.3828, 0.8533], ["C", "1a", 0.1992, 0.8834, 0.9688], ["C", "1a", 0.1945, 0.2032, 0.5525], ["C", "1a", 0.2772, 0.7538, 0.2137], ["C", "1a", 0.3292, 0.8614, 0.0635], ["C", "1a", 0.3741, 0.256, 0.467], ["C", "1a", 0.4294, 0.7131, 0.2982], ["C", "1a", 0.5135, 0.1722, 0.7828], ["C", "1a", 0.5473, 0.0848, 0.4594], ["C", "1a", 0.6393, 0.4266, 0.9984], ["C", "1a", 0.6865, 0.0831, 0.087], ["C", "1a", 0.6923, 0.6579, 0.7616], ["C", "1a", 0.7222, 0.0983, 0.754], ["C", "1a", 0.7377, 0.125, 0.388], ["C", "1a", 0.7451, 0.5777, 0.5379], ["C", "1a", 0.7671, 0.5435, 0.8977], ["C", "1a", 0.8464, 0.9351, 0.0787], ["C", "1a", 0.8932, 0.4545, 0.4804], ["C", "1a", 0.9392, 0.1849, 0.9605], ["C", "1a", 0.9616, 0.4215, 0.6838], ["I", "1a", 0.1155, 0.37, 0.1073], ["I", "1a", 0.1712, 0.6922, 0.7004]], "relaxed_in": "r²SCAN+rVV10", "starting_structure": "a measured one from the Crystallography Open Database"}, "values": {"refractive_index_at_long_wavelengths": 1.79, "electronic_permittivity": 3.19, "refractive_index_at_589_nm": 1.83, "refractive_index_at_589_nm_by_polarisation": {"at 26° from b": 1.8, "at 43° from c": 1.81, "at 39° from a": 1.87}, "birefringence_at_long_wavelengths": 0.066, "birefringence_at_589_nm": 0.066, "abbe_number": 27, "onset_of_direct_absorption_at_1_per_μm_eV": 4.39, "onset_above_band_gap_eV": 0.01, "onset_of_direct_absorption_at_10_per_μm_eV": 4.87, "direct_absorption_at_589_nm_per_μm": 0, "efficiency_of_an_ideal_solar_cell_0.5_μm_thick_by_direct_absorption_percent": 0.0}, "ground_state": {"method": "r²SCAN+rVV10", "program": "dft", "energy_above_hull_meV_per_atom": 148, "magnetic_order": "none"}, "notes_on_the_results": {"notes": ["Every transition is moved up by 0.92 eV, which makes the least direct gap 4.39 eV, as in HSE06. That is also its band gap, to within 0.02 eV.", "The transition across r²SCAN+rVV10's least direct gap, at a point near k = (0.05, 0.15, −0.13), is weak: its Kane energy 2|p|²/m is 0.15 eV, as a mean over polarisations. The first transition at that point whose mean Kane energy is 1 eV or more lies 1.38 eV higher.", "Some polarisation reaches 1 per μm at 4.39 eV, and at 4.63 eV all of them do, a spread of 0.24 eV. The first polarisation lies at 47° from c and the last at 40° from a, 86° apart.", "Up to 11 eV, the mean ε₂, smoothed by 0.1 eV, has peaks of 2.1 at 5.2 eV, 3.4 at 6.2 eV, 2.5 at 7.8 eV and 2.4 at 9.8 eV.", "Spin–orbit coupling, which is left out, narrows the least direct gap by 0.23 eV, and may move the onsets by as much."]}, "run_times": {"this_property": ["HSE06 single point with band energies (57 atoms, 12 k-points, bands at 7 k-points): 2.3 min on 16 vCPUs (Intel Xeon).", "r²SCAN+rVV10 single point with independent-particle optics (57 atoms, 48 k-points, 233 bands, k·p interpolation between the k-points): 46 s on 16 vCPUs (AMD EPYC).", "r²SCAN+rVV10 single point with independent-particle optics (57 atoms, 48 k-points, 1 k-point for the optics, 85 empty bands): 41 s on 16 vCPUs (AMD EPYC).", "Together these used 60 vCPU-minutes."]}}